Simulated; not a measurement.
{"property": "migration barrier of a dopant or an impurity", "host": "In2O3", "host_structure": "bixbyite", "guest": "Zn", "defect": "interstitial Zn", "charge": 2, "unpaired_electrons": 0, "choice_of_charge": "A rough first look in r²SCAN tried the charges +2 and 0, and set aside 0, for which it had no lowest form that held its carriers. This one was taken as the only one left. It needn't be the stable one at a given Fermi level.", "definition": "The highest point of the lowest path that was found on which the guest can travel without end in at least one direction, counted from the defect's lowest form (a form is a relaxed local minimum), at a fixed charge and spin. As for diffusion in equilibrium, the path needn't pass through that form, though a guest that starts there has to get out of it first. The guest may take a host atom's site while that atom stays beside it (within 3.3 Å for the lowest form, unless the path has a lower one, and about 4.7 Å on the way, or 0.3 Å more in the larger cell). It leaves out the energy to form the defect, and any trapping at others.", "method": "Plane-wave PAW DFT in our DFT code, on the host's r²SCAN lattice, with the supercell fixed and all atoms free. Forms were relaxed from many starts and joined by climbing-image elastic bands, in r²SCAN at 420 eV, in 80 sites with one mean-value k-point. The search then went on from its low forms and hops in 320 sites with one mean-value k-point. In all it took 102 relaxations and 32 bands in r²SCAN. r²SCAN's barrier is from single points on the deciding structures, at 520 eV with 2×2×2 k-points. HSE06's adds to each of those the change from r²SCAN to HSE06 in the 80-site cell, where both relaxed the forms and the bands. HSE06 had no search of its own. The barrier has no spin polarisation. Single points at 420 eV, with the searches' k-points, then tested the lowest form and the highest saddle against r²SCAN's triplet and, if that lay under 2.5 eV above, against a start with opposite spins. Warnings about magnetism can come from those. A charged cell has a uniform background, and no correction, which would nearly cancel in a barrier. There is no zero-point, thermal, spin–orbit or added dispersion term.", "known_errors": "Against measured barriers of interstitials, r²SCAN missed 13 in covalent semiconductors, mostly silicon, by 0.11 eV on average (at worst 0.75 too low); 5 of H, Li and He in TiO₂, SnO₂ and In₂O₃ by 0.42 eV on average (at worst 1.15 too low); and 10 loosely measured ones, most in nitrides, by 0.43 eV on average (at worst 1.15 too low). HSE06 did about as well. None was of a halogen or in HfO₂, ZrO₂ or Al₂O₃, and a measured barrier can include trapping or be along a harder direction. The search can miss a lower form or path. A second one, with other random starts and twice the effort, moved 3 of 97 barriers by over 0.1 eV. VASP, on the same structures, came within 0.02 eV of 18 r²SCAN barriers of closed-shell defects in hosts with a gap, on average, and 0.11 at worst.", "migration_barrier_eV": {"r2SCAN": 0.45, "HSE06": 0.42}, "r2SCAN_barrier_is_for_travel": "in all three dimensions", "directions": {"about": "These are r²SCAN's as relaxed, and those by extent count from form A. Directions and planes are in the conventional cell, and stand for their equivalents, which together may span more dimensions than one path does. All but the lowest had a lighter search, and so are upper bounds.", "r2SCAN_barriers_by_extent_of_travel_eV": {"in all three dimensions": 0.45}}, "path": {"about": "Structures and energies here are r²SCAN's as relaxed, before the final single points, and energies count from form A. A letter stands for all of a form's copies by symmetry, and a hop may be taken either way. Up to five of the lowest forms are listed, with those on the path. Other atoms than those named may lie well off their sites.", "forms": {"A": {"r2SCAN_energy_eV": 0.0, "is": "Zn between the sites. Nearest to the guest are 6 O at 2.08 to 2.30 Å."}, "B": {"r2SCAN_energy_eV": 0.16, "is": "Zn between the sites. Nearest to the guest are 4 O at 1.89 to 2.02 Å."}, "C": {"r2SCAN_energy_eV": 0.23, "is": "Zn between the sites, with a displaced In atom 2.9 Å from it. Nearest to the guest are 3 O at 1.91 Å."}, "D": {"r2SCAN_energy_eV": 0.3, "is": "Zn between the sites. Nearest to the guest are 6 O at 2.14 Å."}}, "hops": [{"hop": 1, "between": ["B", "A"], "largest_moves": "Zn by 2.1 Å", "r2SCAN_energies_along_it_eV": [0.16, 0.33, 0.45, 0.35, 0.1, 0.0], "is_the_highest": true}], "a_sequence_of_hops_that_repeats": [1, 1], "at_the_highest_saddle": "Nearest to the guest are 3 O at 1.84 to 1.90 Å."}, "r2SCAN_as_relaxed_by_sites_in_the_supercell_eV": {"80": 0.36, "320": 0.45, "80, for the larger cell's form and saddle": 0.36}, "structures": {"about": "The cells are the host's r²SCAN ones. The atoms are those within 4.5 Å of the guest, in Å from it, as r²SCAN relaxed them. The saddle needn't lie beside the lowest form.", "space_group": "Ia-3 (206)", "conventional_cell_ang": [[10.157, 0.0, 0.0], [0.0, 10.157, 0.0], [0.0, 0.0, 10.157]], "supercell_ang": [[-10.157, 10.157, 10.157], [10.157, -10.157, 10.157], [10.157, 10.157, -10.157]], "lowest_form": ["Zn 0.00 0.00 0.00", "O 0.10 0.13 2.07", "O 0.13 -2.07 -0.10", "O -2.07 0.10 -0.14", "O 0.13 2.27 0.22", "O 2.27 -0.22 -0.13", "O -0.22 0.12 -2.28", "In -1.51 -1.51 1.50", "In 1.79 1.45 1.34", "In -1.34 1.79 -1.45", "In 1.45 -1.34 -1.79", "O -0.25 -2.63 2.71", "O -2.71 -0.25 2.62", "O -2.63 -2.71 0.24", "In 1.32 -1.22 3.41", "In -3.41 1.32 1.21", "In -1.22 -3.41 -1.33", "O 2.91 2.53 -0.18", "O 0.18 2.91 -2.53", "O 2.53 0.18 -2.91", "O 2.89 0.16 2.65", "O -2.66 2.89 -0.16", "O 0.16 -2.66 -2.89", "In -1.24 0.98 3.77", "In 0.98 -3.78 1.23", "In -3.78 -1.24 -0.99", "In 1.34 3.84 -0.99", "In 3.84 0.98 -1.34", "In 0.98 1.33 -3.85", "In -1.22 3.84 1.21", "In 3.84 -1.22 1.21", "O -2.17 2.49 2.61", "O 2.49 -2.62 2.17", "In -1.22 -1.22 -3.84", "O -2.62 -2.17 -2.50"], "highest_saddle": ["Zn 0.00 0.00 0.00", "O -1.55 -0.90 -0.42", "O 0.94 1.50 -0.58", "O 0.44 -0.83 1.65", "In -0.70 0.79 -2.38", "In 2.32 0.69 1.04", "In -0.57 -2.59 0.67", "O -1.82 1.93 -1.01", "In -0.48 2.83 0.62", "O -1.83 1.50 1.73", "O 0.93 1.95 2.15", "O 0.76 -0.77 -2.85", "In -3.11 0.57 0.27", "O 3.16 -0.38 -0.56", "In -0.47 0.57 3.18", "O 0.81 -3.09 -0.95", "In 2.35 -1.97 -1.92", "In -2.73 -2.04 -1.93", "O -2.03 -0.47 -3.32", "O 3.25 -0.85 2.22", "O 0.54 2.01 -3.46", "In 1.72 -2.01 3.16", "In 1.75 3.17 -1.99", "O 0.94 -3.59 1.84", "O -1.97 -3.63 -0.59", "O -1.87 -3.18 2.24", "O 0.50 4.27 -0.55", "O -4.23 -0.87 -0.97"]}, "warnings_in_any_run_including_those_set_aside": {"cutoff_below_recommended": "The cutoff of 420 eV is below the recommended 500 eV.", "neb_end_point": "The last end point is at least 0.031 eV higher than another geometry on the same side of the energy maximum, so the barrier from this end point is underestimated.", "lost_moment": "An atom or the cell lost its initial magnetic moment."}, "run_times": ["a first look at one charge, with several r²SCAN relaxations side by side, in our DFT code (81 atoms): 101 s on 16 vCPUs (AMD EPYC).", "a stretch of the search, which is many r²SCAN relaxations and elastic bands, in our DFT code, 2 runs (81 atoms): 257 to 2,713 s each on 16 vCPUs (AMD EPYC).", "r²SCAN single point, in our DFT code, 2 runs (81 atoms): 22 to 26 s each on 16 vCPUs (AMD EPYC).", "a stretch of the search, which is many r²SCAN relaxations and elastic bands, in our DFT code (321 atoms): 1,519 s on 32 vCPUs (AMD EPYC).", "r²SCAN single point, at the higher cutoff and on the finer mesh, in our DFT code, 3 runs (321 atoms): 567 to 614 s each on 16 vCPUs (AMD EPYC).", "relaxations in r²SCAN and then in HSE06, in our DFT code, 2 runs (81 atoms): 67 to 118 s each on 16 vCPUs (AMD EPYC).", "elastic bands in r²SCAN and then in HSE06, with their ends' relaxations, in our DFT code (81 atoms): 325 s on 16 vCPUs (AMD EPYC).", "HSE06 single point, in our DFT code (81 atoms): 48 s on 16 vCPUs (AMD EPYC).", "r²SCAN single points that test a closed shell against spin-polarised states, in our DFT code (321 atoms): 652 s on 32 vCPUs (AMD EPYC).", "r²SCAN single points that test a closed shell against spin-polarised states, in our DFT code, 2 runs (81 atoms): 55 to 56 s each on 16 vCPUs (AMD EPYC)."]}